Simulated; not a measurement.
{"formula": "NbSi2", "space_group": "P6_222", "property": "relaxed structure and ground state", "method": {"name": "AM05", "program": "VASP 6.6.1", "in_general": "The crystal is relaxed with density functional theory in VASP, a plane-wave PAW code, using AM05, a GGA functional, with spin. DFT starts from a learned potential's guess (PET-MAD or PET-OMat) where that lies near the starting structure, and from the starting structure too where the guess goes far. A few collinear magnetic orders are tried wherever a moment survives, and the relaxation keeps the starting symmetry unless such an order lowers it. All this is at 0 K, for perfectly ordered crystals, without zero-point energy, spin–orbit coupling, a Hubbard U or long-range dispersion forces. VASP gives the energies, forces and stresses, and our own optimiser moves the atoms and the cell, with the stress corrected for the finite cutoff."}, "structure": {"cell": {"a": 4.755, "c": 6.567}, "sites": [["Nb", "3c", 0.5, 0, 0], ["Si", "6i", 0.1596, 0.3192, 0]], "relaxed_in": "AM05", "starting_structure": "a measured one from the Crystallography Open Database", "before_relaxation": {"space_group": "P6_222", "cell": {"a": 4.797, "c": 6.592}, "sites": [["Nb", "3c", 0.5, 0, 0], ["Si", "6i", 0.1593, 0.3186, 0]]}}, "values": {"volume_Å3_per_atom": 14.29, "density_g_per_cm3": 5.78, "formation_energy_eV_per_atom": -0.711, "band_gap_eV": 0.0, "magnetic_order": "none"}, "measured": ["Measured at an unlisted temperature: a = 4.797 Å and c = 6.592 Å (Materials Research Society Symposia Proceedings 646 N4.3.1, 2001; COD 1532204). The relaxed volume is 2.1% smaller. In the measured cell, the relaxed fractional coordinates put every atom within 0.01 Å of its measured place."], "notes_on_the_results": {"notes": ["Relaxed NbSi₂: space group P6_222, 9 atoms in the primitive cell, 14.29 Å³ per atom, 5.78 g/cm³", "Neighbours: Nb has 10 Si (4 at 2.60, 4 at 2.72 and 2 at 2.80 Å) and 4 Nb at 3.23 Å. Si has 5 Si (2 at 2.55, 1 at 2.63 and 2 at 2.81 Å) and 5 Nb (2 at 2.60, 2 at 2.72 and 1 at 2.80 Å).", "Formation energy: −0.711 eV per atom, from bcc Nb (space group Im-3m) and Si (space group Fd-3m).", "Magnetism: no moments. No lower state came from starting with parallel spins.", "Band gap (AM05): none, so it is a metal. The density of states at the Fermi level, averaged over about 0.1 eV, is 0.39 per eV per atom."]}, "run_times": {"this_calculation": ["VASP, AM05 single point, 4 runs (9 atoms): from 18 s (245 k-points, light settings) to 57 s (486 k-points) on 16 vCPUs (AMD EPYC), summing to 2.1 min.", "The learned potential PET-OMat, finite-difference Hessian to precondition DFT's relaxation, 2 runs (9 atoms): 9 s each on 4 vCPUs (AMD EPYC).", "VASP, AM05 relaxation, 2 runs (9 atoms, 3 steps): 65 s (245 k-points) and 1.7 min (486 k-points) on 16 vCPUs (AMD EPYC).", "VASP, AM05 single point with band energies (9 atoms, 384 k-points, bands at 100 k-points): 48 s on 16 vCPUs (AMD EPYC).", "Together these used 93 vCPU-minutes."]}}